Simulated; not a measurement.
{"formula": "Li4P2S6", "space_group": "P-3m1", "property": "point defect", "of": {"defect": "F on S's site", "site": ["S", "6i", 0.4416, 0.5584, 0.7534]}, "method": {"name": "r²SCAN supercell at one k-point, searched from several starting structures in PBEsol, corrected for its size, and set against HSE06's band edges", "program": "VASP 6.6.1, with our DFT code for the band edges and the permittivity, and pydefect 0.10.1 for the correction"}, "notes": ["Charges from +1 to −1 were calculated, in a supercell of 72 atoms whose images lie 10.5 Å apart. There, at one mean-value k-point, away from Γ, VASP relaxed twelve defect structures with PBEsol, and then, with r²SCAN, the best at each charge that the defect held. A relaxation stops, often at its first step in the second functional, once it is predicted to gain under 4 meV more in the first or 8 meV in the second, and that gain is counted. One that runs out of steps may have up to 50 meV left. The size correction (after Kumagai and Oba) uses a static permittivity of 9.2 to 11.3 by axis. Of three sites it is on the one that is lowest at a charge of +1, by 0.00 and 0.02 eV in PBEsol. Its other charges were started only there, and on another site its levels may differ.", "The remaining notes are on the crystal's structure and ground state.", "The gap in r²SCAN is typically 20 to 30% too narrow, by our tests."], "caution": "Some of these results are doubtful; see the notes after them.", "values": {"host_band_gap_eV": 3.72, "stable_charges": [1, -1], "further_charges_may_be_stable": true, "transition_levels": [{"charges": "+1/-1", "above_valence_band_eV": 1.61, "below_conduction_band_eV": 2.11}], "formation_energy_with_fermi_level_at_valence_band_top_eV": {"+1": -0.1, "-1": 3.11}, "formation_energy_with_fermi_level_in_mid_gap_eV": 1.25, "growth_for_these_energies": {"favours_the_defect": "most", "chemical_potentials_from_elements_at_0_K_eV": {"F": -3.78, "S": -0.32}, "in_equilibrium_with": ["solid PS (structure by analogy)", "solid LiF from the Materials Project"]}}, "structure": {"cell": {"a": 10.541, "c": 6.608}, "sites": [["Li", "6g", 0.3331, 0, 0], ["Li", "6h", 0.3335, 0, 0.5], ["P", "2c", 0, 0, 0.3302], ["P", "2d", "1/3", "2/3", 0.1654], ["P", "2d", "1/3", "2/3", 0.8239], ["S", "6i", 0.1082, 0.8918, 0.7412], ["S", "6i", 0.2253, 0.7747, 0.2392], ["S", "6i", 0.4416, 0.5584, 0.7534]], "relaxed_in": "r²SCAN", "starting_structure": "a calculated one from the Materials Cloud three-dimensional crystals database, as copied in the data set Massive Atomic Diversity"}, "ground_state": {"method": "r²SCAN", "program": "our DFT code", "energy_above_hull_meV_per_atom": 0, "magnetic_order": "none"}, "notes_on_the_results": {"notes": ["Aligned by the mean electrostatic potential, HSE06's valence-band top lies 0.45 eV below r²SCAN's, and its conduction-band bottom 0.20 eV above r²SCAN's, whose gap is 3.08 eV with the supercell's settings. Unless it is said below, a deep level stays put while those edges move, so its depth changes by that edge's shift.", "The level (+1/−1) takes more than one electron at once, but there the charge 0 lies 0.07 eV higher with its hole self-trapped (and its self-interaction taken out), so near that a negative U isn't shown.", "At a charge of +1, it has 1 P at 1.62 Å, where S had 1 P at 2.03 Å, and lies 0.6 Å off the site. At a charge of −1, it has 4 Li at 1.92 to 2.07 Å, where S had 1 P at 2.03 Å (of which 1 P is now 2.87 Å away), and lies 0.9 Å off the site.", "The following capture's numbers are only for information, and aren't settled, since one of its two states is never stable. At a charge of 0 the defect can capture an electron from the conduction-band bottom, which frees 2.19 eV. The atoms then move, by 2.0 amu^½ Å in mass-weighted distance, and give 0.82 eV to phonons, so the emission peaks at 1.37 eV. Of that relaxation, 0.21 eV is the correction for the cell's size, mostly for the ions' polarisation beyond it. The motion and its forces are only those within the cell. By the forces that set off that motion, the phonons' mean energy is 47 meV, and so the Huang–Rhys factor is 18. That makes the band 0.46 eV wide at half its height in the cold, and 0.54 eV at 300 K. The two states' parabolas cross 0.57 eV up, which is the classical barrier to capture without light. Any error in HSE06's gap passes into these energies. This capture is at the level (0/−1), 1.53 eV above the valence-band top and 2.19 eV below the conduction-band bottom. That isn't among the levels above, since the state at a charge of 0 misses being stable by 0.07 eV where it comes nearest. In that state the hole traps itself. 37% of its orbital is on one P, with 35% in all on two S and 6% on another P nearby. The first P's 2 bonds to S, of 2.08 Å, shorten by 0.08 Å, and its bond to P, of 2.24 Å, hardly changes. The P moves 0.23 Å relative to those neighbours.", "With the Fermi level at the valence-band top, the formation energy is 1.58 eV at a charge of 0. By these runs that charge is never stable.", "F₂ is taken as no richer than at 1000 K and 1 bar, and all else is at 0 K. With the Fermi level less than 0.10 eV above the valence-band top, or less than 0.61 eV below the conduction-band bottom, its energy is below zero, so it would form until it had pushed the Fermi level back.", "Only the nearest neighbours are listed, so longer bonds may be left out. HSE06 often makes so wide a gap too narrow, by a few tenths of an eV or, in the widest, by over 2 eV, so levels may lie further from one edge or both than is given, and one just inside the true gap may be missed. The edges' error also passes into the formation energies of charged states, and of those with a shallow or localised carrier.", "The remaining notes are on the crystal's structure and ground state.", "Learned potentials relaxed some other structures of this formula and put them higher, and DFT didn't calculate them, so one may still be lower."], "on_the_method": {"known_error": "Twenty donors' levels were 0.15 eV from measured ones on average, but the seven deeper than 0.1 eV were 0.4 off and the worst 1.4; formation energies were 0.5 eV off for Schottky and Frenkel pairs, nearly all in halides, and a like calculation of neutral oxygen vacancies was 0.8 eV off."}}, "run_times": {"this_property": ["Our DFT code, r²SCAN single point (36 atoms, 18 k-points): 13 s on 4 vCPUs (Intel Xeon).", "Our DFT code, HSE06 single point with band energies (36 atoms, 9 k-points, bands at 2 k-points): 2.0 min on 16 vCPUs (Intel Xeon).", "Our DFT code, r²SCAN single point with band energies (36 atoms, 36 k-points, bands at 4 k-points): 13 s on 16 vCPUs (AMD EPYC).", "Our DFT code, r²SCAN DFPT Γ-point phonons, permittivity and Born charges with their ground state (36 atoms, 18 k-points, further k-points of its own for the field's response): 63 s on 16 vCPUs (Intel Xeon).", "pydefect, finite-size charge corrections, 37 runs: 2 to 3 s each on 4 vCPUs (AMD EPYC), summing to 96 s.", "Its runs, timed or not, include those on the perfect crystal, and any on an element, but not those behind its hull of competing phases."]}}